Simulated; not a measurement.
{"material": "amorphous Al₀.₆Si₀.₄O₁.₇ on GaN", "family": "amorphous insulators on GaN and silicon carbide", "design": {"channel": "GaN", "host": "Al", "guest": "Si", "share": 0.4, "nitrogen": 0}, "what": "one cell of amorphous Al₀.₆Si₀.₄O₁.₇", "formula": "Al26O73Si17", "method": "Quenched from the melt with the learned potential PET-MAD, which also gave the vibrations, and relaxed with its cell in r²SCAN (our DFT code). The gap with vibrations is from one snapshot, so its difference from the gap at rest is noisy. A gap is at Γ. It passes over one filled level for every 20 anions, and up to as many empty ones that are spread over fewer than ten atoms. The optical permittivity is from r²SCAN in VASP.", "check_against_measurements": {"summary": "Barriers for holes were compared with 18 photoemission values from three groups, mostly of simple oxides on GaN. A change of insulator within one group's values was 0.63 eV off, against 1.03 eV for predicting no change, but among the metal oxides alone it was hardly better than predicting no change. Barriers for electrons failed the same check (1.6 eV off, no better than no change), and oxynitrides, the interface's own dipole and the other properties are unchecked.", "properties": {"barrier for holes": {"bar": "missed, with an error in a change of 0.63 eV, where 0.5 was allowed and predicting no change gives 1.03", "least_change_taken_as_resolved": "0.65 eV"}}, "failed": {"barrier for electrons": "an error in a change of 1.63 eV, against a bar of 0.50 and 1.60 for predicting no change"}}, "known_limit": "Against 12 measured cases on GaN and SiC, ten of this method's conduction edges were within about 0.8 eV, as often high as low. MgO's was about 3 eV too low, and that of an oxide of Al and Ti 1.5 eV too high. So a change in the barrier for electrons between insulators was no better than predicting none.", "caveats": ["By our own rule, a cell is partly crystallised if its cations' strongest Bragg peak is over half a perfect crystal's. Glassy ones have 0.15 to 0.4 of it, and some lie between.", "The hybrid's gaps of these glasses can miss those of real films by about 2 eV either way. Silica's is 9.9 eV against a measured 8.9 (Afanas'ev and Stesmans, 2000), and MgO's barriers on GaN are 2.3 eV for holes and 0.1 for electrons, against a measured 1.2 and 2.8 (Supardan and colleagues, 2019)."], "quench_ps": 13.8, "partly_crystallised": false, "density_g_cm3": 2.255, "optical_permittivity_zz": 2.192, "gap_ev": {"r2scan": 4.991, "hse06": 6.058, "dielectric_dependent_pbe0": 8.932, "dielectric_dependent_pbe0_with_vibrations": 8.395}, "cations": {"Al": {"anions_around": 4.269, "median_bond_angstrom": 1.793}, "Si": {"anions_around": 4.0, "median_bond_angstrom": 1.624}}, "largest_force_left_ev_angstrom": 0.053, "structure_from_learned_potential": {"lattice_angstrom": [[11.989, 0.0, 0.0], [0.0, 11.989, 0.0], [0.0, 0.0, 11.989]], "sites_fractional": [["O", 0.1431, 0.8799, 0.9282], ["Si", 0.7634, 0.6178, 0.627], ["O", 0.7958, 0.6108, 0.0728], ["Al", 0.2091, 0.2452, 0.8846], ["Al", 0.9402, 0.068, 0.0959], ["O", 0.8094, 0.0976, 0.0248], ["O", 0.9768, 0.8784, 0.7871], ["Al", 0.8116, 0.4531, 0.7704], ["Al", 0.4827, 0.4318, 0.4076], ["O", 0.6909, 0.5687, 0.7312], ["O", 0.6237, 0.4501, 0.3612], ["O", 0.9248, 0.9961, 0.2371], ["O", 0.291, 0.3442, 0.8284], ["O", 0.0895, 0.4945, 0.5546], ["Si", 0.579, 0.9806, 0.1074], ["O", 0.0712, 0.1155, 0.1097], ["O", 0.6677, 0.6596, 0.2781], ["Al", 0.7844, 0.9834, 0.9328], ["O", 0.937, 0.9487, 0.9936], ["O", 0.2257, 0.9644, 0.7275], ["O", 0.5146, 0.0762, 0.6505], ["Si", 0.7368, 0.3706, 0.3364], ["O", 0.444, 0.1204, 0.8627], ["Al", 0.2737, 0.8448, 0.6371], ["O", 0.3971, 0.3515, 0.3303], ["O", 0.794, 0.0201, 0.7911], ["Al", 0.1214, 0.1586, 0.4559], ["Al", 0.9131, 0.8613, 0.2939], ["O", 0.0829, 0.5143, 0.9086], ["Si", 0.6007, 0.088, 0.5501], ["O", 0.1637, 0.6492, 0.4186], ["Al", 0.4241, 0.3857, 0.8228], ["Si", 0.0978, 0.7602, 0.4556], ["O", 0.3454, 0.9336, 0.9205], ["O", 0.6467, 0.2178, 0.5598], ["Al", 0.7916, 0.2668, 0.572], ["O", 0.9949, 0.72, 0.5416], ["O", 0.6607, 0.2754, 0.0423], ["O", 0.4096, 0.8625, 0.5981], ["O", 0.0016, 0.1501, 0.3829], ["Si", 0.1989, 0.0976, 0.6946], ["O", 0.872, 0.1885, 0.197], ["Si", 0.8244, 0.0345, 0.6623], ["O", 0.2073, 0.4427, 0.3749], ["Al", 0.6207, 0.8267, 0.8853], ["O", 0.1389, 0.1531, 0.7983], ["Al", 0.0065, 0.6279, 0.8703], ["Al", 0.5918, 0.3339, 0.6392], ["O", 0.8022, 0.7481, 0.6387], ["O", 0.8657, 0.1557, 0.625], ["O", 0.1757, 0.8377, 0.5321], ["O", 0.6516, 0.077, 0.18], ["Si", 0.615, 0.3948, 0.0091], ["Al", 0.7395, 0.1899, 0.1228], ["O", 0.6288, 0.9589, 0.9777], ["O", 0.7343, 0.3583, 0.6798], ["O", 0.0199, 0.6757, 0.7356], ["O", 0.4646, 0.5031, 0.7441], ["O", 0.6806, 0.2608, 0.2767], ["Al", 0.3765, 0.0644, 0.9786], ["Si", 0.5284, 0.8117, 0.6311], ["O", 0.2684, 0.775, 0.7687], ["O", 0.5697, 0.6932, 0.9006], ["O", 0.7872, 0.8465, 0.3794], ["O", 0.5875, 0.8559, 0.7453], ["O", 0.7214, 0.445, 0.9235], ["Si", 0.441, 0.1515, 0.7358], ["O", 0.129, 0.0963, 0.5817], ["O", 0.2688, 0.1679, 0.0003], ["Al", 0.8423, 0.7529, 0.0365], ["Al", 0.7134, 0.5486, 0.1883], ["Al", 0.0064, 0.588, 0.6176], ["O", 0.6153, 0.4828, 0.1096], ["O", 0.9313, 0.3757, 0.8209], ["O", 0.7879, 0.0926, 0.3797], ["O", 0.8855, 0.9266, 0.5977], ["O", 0.8657, 0.5778, 0.872], ["O", 0.2319, 0.2273, 0.4064], ["Al", 0.6564, 0.122, 0.3232], ["Si", 0.012, 0.8692, 0.9137], ["Al", 0.7052, 0.8015, 0.2586], ["Si", 0.1953, 0.5288, 0.4773], ["O", 0.8361, 0.7978, 0.1784], ["O", 0.9789, 0.7416, 0.9675], ["O", 0.4972, 0.279, 0.735], ["Si", 0.8989, 0.1145, 0.3086], ["O", 0.0996, 0.304, 0.9725], ["O", 0.6055, 0.8713, 0.1834], ["O", 0.4804, 0.5808, 0.4397], ["O", 0.8015, 0.4535, 0.2532], ["O", 0.7079, 0.0073, 0.5832], ["O", 0.5071, 0.6753, 0.6531], ["O", 0.8718, 0.5342, 0.6466], ["Al", 0.6194, 0.5985, 0.4045], ["Al", 0.4398, 0.5495, 0.5932], ["Al", 0.754, 0.8619, 0.5295], ["Si", 0.0127, 0.4001, 0.9277], ["O", 0.9207, 0.4295, 0.0296], ["O", 0.4565, 0.0291, 0.0951], ["O", 0.7172, 0.6019, 0.5057], ["O", 0.7677, 0.8246, 0.9329], ["O", 0.301, 0.5398, 0.5588], ["O", 0.3206, 0.1542, 0.6757], ["O", 0.5076, 0.4124, 0.5526], ["Al", 0.9457, 0.801, 0.6679], ["Al", 0.5552, 0.6135, 0.7837], ["O", 0.2167, 0.3015, 0.201], ["O", 0.0353, 0.8201, 0.353], ["Al", 0.1642, 0.2199, 0.0961], ["Si", 0.2506, 0.8835, 0.8456], ["Si", 0.8252, 0.511, 0.9827], ["Si", 0.2633, 0.3295, 0.3234], ["O", 0.504, 0.3975, 0.9402], ["O", 0.8046, 0.338, 0.4474], ["O", 0.5645, 0.0725, 0.4231], ["O", 0.6143, 0.8178, 0.5258]]}, "structure_after_r2scan": {"lattice_angstrom": [[12.155, 0.176, -0.36], [0.176, 12.179, -0.077], [-0.36, -0.077, 11.687]], "sites_fractional": [["O", 0.1463, 0.8748, 0.938], ["Si", 0.7615, 0.6204, 0.6247], ["O", 0.8054, 0.61, 0.0805], ["Al", 0.2146, 0.2541, 0.8793], ["Al", 0.9428, 0.0656, 0.0993], ["O", 0.8109, 0.0911, 0.0225], ["O", 0.9761, 0.8721, 0.794], ["Al", 0.8094, 0.4569, 0.7684], ["Al", 0.4812, 0.4331, 0.3968], ["O", 0.6938, 0.572, 0.7288], ["O", 0.6183, 0.4519, 0.3531], ["O", 0.9263, 0.9998, 0.2445], ["O", 0.2945, 0.35, 0.8269], ["O", 0.093, 0.4958, 0.5618], ["Si", 0.5843, 0.9849, 0.1057], ["O", 0.0711, 0.1139, 0.1026], ["O", 0.6648, 0.6619, 0.2733], ["Al", 0.7861, 0.975, 0.9341], ["O", 0.9403, 0.941, 0.0038], ["O", 0.2245, 0.9639, 0.7344], ["O", 0.5138, 0.0782, 0.6422], ["Si", 0.733, 0.3727, 0.3388], ["O", 0.4456, 0.1199, 0.8595], ["Al", 0.2731, 0.8415, 0.6449], ["O", 0.3904, 0.3515, 0.3261], ["O", 0.7922, 0.013, 0.7922], ["Al", 0.1301, 0.1599, 0.4522], ["Al", 0.9042, 0.8685, 0.3002], ["O", 0.0828, 0.5109, 0.9158], ["Si", 0.5985, 0.0908, 0.5449], ["O", 0.1493, 0.6419, 0.4159], ["Al", 0.4242, 0.3898, 0.8146], ["Si", 0.0884, 0.7525, 0.4593], ["O", 0.3431, 0.9408, 0.9336], ["O", 0.6437, 0.2168, 0.5632], ["Al", 0.7862, 0.2631, 0.5805], ["O", 0.9877, 0.7147, 0.5417], ["O", 0.6736, 0.2789, 0.0326], ["O", 0.402, 0.8601, 0.5979], ["O", 0.0048, 0.162, 0.3848], ["Si", 0.2024, 0.0935, 0.6912], ["O", 0.8738, 0.1896, 0.1968], ["Si", 0.822, 0.03, 0.6635], ["O", 0.2001, 0.4369, 0.3775], ["Al", 0.6235, 0.8241, 0.8868], ["O", 0.1459, 0.1626, 0.7879], ["Al", 0.0066, 0.6254, 0.8783], ["Al", 0.5879, 0.3337, 0.64], ["O", 0.7993, 0.7479, 0.6396], ["O", 0.8605, 0.15, 0.633], ["O", 0.1683, 0.8231, 0.543], ["O", 0.6631, 0.0776, 0.1763], ["Si", 0.6259, 0.3978, 0.0031], ["Al", 0.7437, 0.1861, 0.1163], ["O", 0.6309, 0.9551, 0.9768], ["O", 0.729, 0.3584, 0.6851], ["O", 0.016, 0.6712, 0.7413], ["O", 0.471, 0.504, 0.7388], ["O", 0.6816, 0.264, 0.2732], ["Al", 0.3796, 0.0725, 0.9774], ["Si", 0.524, 0.8109, 0.6267], ["O", 0.2747, 0.7774, 0.7803], ["O", 0.5766, 0.6932, 0.9014], ["O", 0.7814, 0.8502, 0.382], ["O", 0.5861, 0.8549, 0.7444], ["O", 0.7275, 0.4496, 0.9217], ["Si", 0.4412, 0.1514, 0.7294], ["O", 0.1345, 0.0837, 0.571], ["O", 0.2711, 0.1722, 0.9981], ["Al", 0.8477, 0.7496, 0.0405], ["Al", 0.7216, 0.552, 0.1902], ["Al", 0.0025, 0.5847, 0.6189], ["O", 0.6261, 0.4852, 0.106], ["O", 0.9301, 0.3787, 0.8181], ["O", 0.7939, 0.1, 0.3845], ["O", 0.88, 0.9218, 0.5991], ["O", 0.8676, 0.5793, 0.8774], ["O", 0.2383, 0.2268, 0.4103], ["Al", 0.6621, 0.1286, 0.3205], ["Si", 0.0159, 0.8632, 0.9246], ["Al", 0.7018, 0.8008, 0.2576], ["Si", 0.1901, 0.5267, 0.4791], ["O", 0.83, 0.801, 0.1811], ["O", 0.9839, 0.7385, 0.9779], ["O", 0.4901, 0.2786, 0.7267], ["Si", 0.9002, 0.1196, 0.3135], ["O", 0.1034, 0.303, 0.9673], ["O", 0.6021, 0.8767, 0.1839], ["O", 0.474, 0.5804, 0.4276], ["O", 0.8018, 0.4548, 0.2657], ["O", 0.7039, 0.0066, 0.5797], ["O", 0.5076, 0.6756, 0.647], ["O", 0.8692, 0.5346, 0.6441], ["Al", 0.6095, 0.5995, 0.3943], ["Al", 0.4413, 0.5517, 0.5842], ["Al", 0.7447, 0.8609, 0.5315], ["Si", 0.0142, 0.4003, 0.9291], ["O", 0.9285, 0.4282, 0.0341], ["O", 0.4666, 0.0437, 0.0961], ["O", 0.7088, 0.6065, 0.5004], ["O", 0.7706, 0.8209, 0.933], ["O", 0.3019, 0.5429, 0.5566], ["O", 0.3196, 0.1471, 0.6678], ["O", 0.5093, 0.4154, 0.5455], ["Al", 0.9428, 0.7966, 0.6704], ["Al", 0.56, 0.6131, 0.7814], ["O", 0.2083, 0.2975, 0.1994], ["O", 0.0267, 0.8183, 0.3557], ["Al", 0.1616, 0.2145, 0.0892], ["Si", 0.2502, 0.8848, 0.8569], ["Si", 0.8317, 0.5115, 0.9872], ["Si", 0.2596, 0.3273, 0.3245], ["O", 0.512, 0.3994, 0.9331], ["O", 0.7966, 0.3378, 0.4577], ["O", 0.5672, 0.08, 0.411], ["O", 0.6059, 0.8204, 0.522]]}, "run_times": ["r²SCAN and HSE06 on the channel's crystal in our DFT code (4 atoms): 11 s on 16 vCPUs (Intel Xeon).", "melt, quench and vibrations of the glass with PET-MAD, 6 runs (116 atoms): 2,317 to 2,415 s each on 4 vCPUs (AMD EPYC).", "r²SCAN relaxation of the glass in our DFT code, 6 runs (116 atoms): 118 to 211 s each on 16 vCPUs (AMD EPYC, Intel Xeon).", "levels of the glass in our DFT code, once with HSE06 and twice with dielectric-dependent PBE0, 6 runs (116 atoms): 167 to 314 s each on 16 vCPUs (AMD EPYC, Intel Xeon).", "melt and quench of the insulator on the channel with PET-MAD, 10 runs (304 atoms): 1,662 to 3,035 s each on 16 vCPUs (AMD EPYC).", "r²SCAN relaxation of the stack in our DFT code, 10 runs (394 atoms): 287 to 1,329 s each on 16 vCPUs (AMD EPYC, Intel Xeon)."]}